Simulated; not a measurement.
{"formula": "AmSI", "space_group": "R-3m", "property": "relaxed structure and formation energy", "method": {"name": "r²SCAN+rVV10", "program": "dft", "known_error": "On compounds of Pa to Cm in our tests, with or without rVV10, it missed over 50 measured formation enthalpies by 0.07 to 0.08 eV per atom and 147 volumes by 2.2% on average."}, "notes": ["DFT took every step of the relaxation. No distortion of lower symmetry was looked for, except any that an order of spins or orbitals brings, so the crystal may be unstable against one.", "The values with spin–orbit coupling rest on a further run, with no atom moved and the spins started along c. All the others leave it out. With Pa to Cm we haven't tested the coupling's effect on the formation energy against measurement, and it can differ much between functionals and between programs.", "The hull is built from a list of measured and predicted phases of these elements, in the same method. Most of those were relaxed by a learned potential and then loosely by DFT, which in a few left the potential's cell as it was.", "In our tests the cohesive energies of Th to Cm missed by up to 1 eV per atom.", "The density takes Am's mass number as 243.", "Nearly all the compounds of Am from which the hull is built are copies of like elements' compounds, so a missing competing phase is likelier than usual.", "A partly filled 5f shell has several states in r²SCAN, and a calculation can end in one that is up to 0.1 eV per atom above the lowest, with another gap and another ranking of the magnetic orders. In our tests against measurement, r²SCAN bound trivalent americium too weakly, by about 0.8 eV for each Am atom, and tetravalent by 0.4. So it can make americium divalent where it really isn't.", "The moments on americium are the spins alone, without the orbital moment. In trivalent americium, the usual kind, the orbital moment cancels the spin, so americium may really have no moment.", "Americium has no stable isotope, so this crystal is radioactive.", "Its two gaps alone don't show whether spin–orbit coupling has inverted the bands.", "r²SCAN+rVV10 can choose the wrong magnetic order, or give one to a crystal that really has none."], "caution": "Some of these results are doubtful; see the notes after them.", "values": {"formation_energy_eV_per_atom": -1.736, "energy_above_hull_meV_per_atom": 8, "cohesive_energy_eV_per_atom": 4.12, "band_gap_eV": 0.08, "gap_is_direct": false, "least_direct_gap_eV": 0.15, "density_g_per_cm3": 6.86, "volume_Å3_per_atom": 32.43, "magnetic_order": "ferromagnetic", "kind_of_order_is_decided_in_this_method": false, "net_moment_μB_per_formula_unit": 6.0, "formation_energy_with_spin_orbit_eV_per_atom": -1.76, "band_gap_with_spin_orbit_eV": 0.1, "dimensions_of_bonding": 2, "is_polar": false, "nearest_neighbours_Å": {"Am–S": 2.75, "Am–I": 3.28}, "neighbours": {"Am": "4 S (3 at 2.75 and 1 at 2.82 Å) and 3 I at 3.28 Å", "S": "4 Am (3 at 2.75 and 1 at 2.82 Å)", "I": "3 Am at 3.28 Å"}, "lowest_mixture_of_other_formulas": [{"formula": "AmI3", "space_group": "Cmcm", "share_of_atoms": 0.444, "formation_energy_eV_per_atom": -1.357, "structure_is_by_analogy": true}, {"formula": "Am3S4", "space_group": "I-43d", "share_of_atoms": 0.366, "formation_energy_eV_per_atom": -2.194, "structure_is_by_analogy": true}, {"formula": "Am10S19", "space_group": "P4_2/n", "share_of_atoms": 0.19, "formation_energy_eV_per_atom": -1.781, "structure_is_by_analogy": true}], "energy_above_that_mixture_meV_per_atom": 8}, "structure": {"cell": {"a": 4.569, "c": 32.29}, "sites": [["Am", "6c", 0, 0, 0.111], ["S", "6c", 0, 0, 0.1983], ["I", "6c", 0, 0, 0.3839]], "relaxed_in": "r²SCAN+rVV10", "before_relaxation": {"source": "a guess, made by putting other elements into another crystal's structure, with its cell estimated from like compounds, by learned potentials and a fit to DFT's volumes", "space_group": "R-3m", "cell": {"a": 4.555, "c": 33.334}, "sites": [["Am", "6c", 0, 0, 0.1144], ["S", "6c", 0, 0, 0.1975], ["I", "6c", 0, 0, 0.3886]]}}, "notes_on_the_results": {"notes": ["Through its 4 S and 3 I, Am shares edges with 9 Am.", "The strongest bonds, judged by their lengths, form layers, and the shortest contact between those is I–I at 4.20 Å.", "The formation energy is relative to double hcp Am (antiferromagnetic in r²SCAN+rVV10, unlike the real metal), orthorhombic S₈ and solid I₂.", "Another structure of this formula, one built by analogy with a form of SmSBr, in space group P2_1/c, lies 25 meV per atom above the crystal.", "The relaxed crystal is itself among the listed phases, one built by analogy with a form of SmSI.", "The magnetic order is undecided, since the lowest states are too close to rank with confidence.", "The gap depends on the order: in r²SCAN+rVV10 and on the same k-points, another state, with opposed spins and no net moment, has a gap of 0.20 eV.", "The band gap is indirect, from a point near k = (0.07, 0.03, 0) to the zone-boundary point k = (0, 0, 1.5). Both edges of the gap belong to the majority spin. The least direct gap within one spin lies at a point near k = (0.06, 0.01, 0.5). r²SCAN puts the filled 5f levels of americium too high and the empty ones too low, so the real gap may be much wider than r²SCAN's. Here k is in the reciprocal axes of the conventional cell."]}, "run_times": {"relaxation_and_ground_state": ["r²SCAN+rVV10 single point, 4 runs (6 atoms, spin-polarised): from 50 s (50 k-points) to 84 s (338 k-points, light settings) on 4 vCPUs (Intel Xeon), summing to 4.5 min.", "r²SCAN+rVV10 single point, 8 runs (spin-polarised, light settings): from 14 s (6 atoms, 432 k-points) to 94 s (24 atoms, 108 k-points) on 16 vCPUs (Intel Xeon), summing to 6.0 min.", "r²SCAN+rVV10 relaxation, 3 runs (spin-polarised): from 69 s (6 atoms, 578 k-points, 2 steps) to 2.2 min (12 atoms, 289 k-points, 4 steps) on 16 vCPUs (Intel Xeon), summing to 5.5 min.", "r²SCAN+rVV10 single point with band energies, 2 runs (6 atoms, 578 k-points, spin-polarised): 34 s (bands at 26 k-points) and 51 s (bands at 128 k-points) on 16 vCPUs (Intel Xeon).", "r²SCAN+rVV10 single point with band energies (6 atoms, 169 k-points, bands at 16 k-points, spin-polarised): 76 s on 4 vCPUs (Intel Xeon).", "r²SCAN+rVV10+SOC single point with band energies, 2 runs (6 atoms, 169 k-points): 2.6 min (with a search for the band edges over many further k-points) and 2.7 min (bands at 16 k-points) on 16 vCPUs (Intel Xeon).", "Together these used 5.2 vCPU-hours."]}}